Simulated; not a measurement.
{"formula": "EuCu", "space_group": "Pnma", "property": "relaxed structure and formation energy", "method": {"name": "r²SCAN", "program": "dft", "known_error": "On alloys and other crystals with few anions or none in our tests, it missed measured formation enthalpies by 0.05 eV per atom and volumes by 1.5% on average."}, "notes": ["A learned potential took the relaxation's first steps, and DFT finished it. No distortion of lower symmetry was looked for, except any that an order of spins or orbitals brings, so the crystal may be unstable against one.", "The hull is built from a list of measured and predicted phases of these elements, in the same method. Most of those were relaxed by a learned potential and then loosely by DFT, which in a few left the potential's cell as it was.", "In our tests the cohesive energies of 22 transition metals missed by 0.4 eV per atom on average, and a compound carries its elements' errors in proportion.", "The states at the Fermi level are averaged over about 0.1 eV.", "The formation energy is relative to distorted bcc Eu (antiferromagnetic in r²SCAN) and fcc Cu.", "The relaxed crystal is itself among the listed phases, one from the Materials Project.", "r²SCAN puts Eu's filled 4f levels too high, which narrows the gap of a compound of divalent Eu or closes it, and its volume can be 5% too small.", "r²SCAN can choose the wrong magnetic order in a metal."], "values": {"formation_energy_eV_per_atom": -0.117, "energy_above_hull_meV_per_atom": 0, "cohesive_energy_eV_per_atom": 3.16, "band_gap_eV": 0.0, "states_at_fermi_level_per_eV_per_atom": 0.63, "unenhanced_sommerfeld_coefficient_mJ_per_K2_per_mol_of_atoms": 1.48, "density_g_per_cm3": 7.21, "volume_Å3_per_atom": 24.81, "magnetic_order": "ferromagnetic", "kind_of_order_is_decided_in_this_method": true, "net_moment_μB_per_formula_unit": 7.36, "dimensions_of_bonding": 3, "is_polar": false, "nearest_neighbours_Å": {"Cu–Cu": 2.49, "Eu–Cu": 3.04}, "neighbours": {"Eu": "7 Cu at 3.04 to 3.29 Å and 6 Eu at 3.81 Å", "Cu": "2 Cu at 2.49 Å (120° apart) and 7 Eu at 3.04 to 3.29 Å"}, "lowest_mixture_of_other_formulas": [{"formula": "Eu5Cu6", "space_group": "Cmmm", "share_of_atoms": 0.786, "formation_energy_eV_per_atom": -0.106, "structure_is_by_analogy": true}, {"formula": "Eu2Cu", "space_group": "Pnma", "share_of_atoms": 0.214, "formation_energy_eV_per_atom": -0.088, "structure_is_from": "the Materials Project"}], "energy_above_that_mixture_meV_per_atom": -15}, "structure": {"cell": {"a": 7.84, "b": 4.309, "c": 5.873}, "sites": [["Eu", "4c", 0.1784, 0.25, 0.1224], ["Cu", "4c", 0.0293, 0.25, 0.5994]], "relaxed_in": "r²SCAN", "before_relaxation": {"source": "a calculated one from the Materials Project", "space_group": "Pnma", "cell": {"a": 7.902, "b": 4.293, "c": 5.929}, "sites": [["Eu", "4c", 0.1788, 0.25, 0.1249], ["Cu", "4c", 0.0287, 0.25, 0.5998]]}}, "notes_on_the_results": {"notes": ["Another structure of this formula, one built by analogy with a form of CaCu, in space group P2_1/m, lies 3 meV per atom above the crystal, which counts as a tie, and has nearly the same volume."]}, "run_times": {"relaxation_and_ground_state": ["r²SCAN single point, 8 runs (8 atoms, spin-polarised): from 45 s (48 k-points) to 96 s (192 k-points, light settings) on 4 vCPUs, summing to 8.2 min.", "r²SCAN single point, 13 runs (spin-polarised): from 17 s (16 atoms, 105 k-points, light settings) to 8.8 min (32 atoms, 144 k-points) on 16 vCPUs, summing to 18 min.", "r²SCAN relaxation, 3 runs (spin-polarised): from 65 s (8 atoms, 200 k-points, 5 steps) to 12 min (32 atoms, 56 k-points, 6 steps) on 16 vCPUs, summing to 18 min.", "r²SCAN single point with band energies (8 atoms, 576 k-points, bands at 212 k-points, spin-polarised): 2.2 min on 16 vCPUs (AMD EPYC).", "Together these used 11 vCPU-hours."]}}